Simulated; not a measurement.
{"formula": "MnRuP", "space_group": "P-62m", "property": "Mössbauer parameters", "of": {"nucleus": "99Ru"}, "method": {"name": "r²SCAN", "program": "dft", "known_error": "In our tests its isomer shifts missed 11 measured ones by 0.06 mm/s on average, of a range of 1.9."}, "notes": ["The parameters are for atoms at rest. Velocities are for the γ ray of 89.4 keV. The coupling is eQVzz, for the excited level's tabulated quadrupole moment Q of +231 mb (Stone, IAEA, INDC(NDS)-0833, 2021).", "The hyperfine field rests on the calculated magnetic order, leaves out its orbital and dipolar parts, which can be as large, and isn't given as a value. In our tests on two oxides, with parallel spins, it was 0.9 and 2.9 times the measured one.", "The isomer shift is against Ru metal, from the density at the nucleus by a straight line that is fitted to the measured shifts of 11 sites. Four of those are complex ions, which we calculated in salts of our own choice. We haven't compared this nucleus's calculated couplings with measured ones.", "The gradients are those of the magnetic state, whose order, uneven filling of the orbitals or slight distortion can give a site a gradient or an asymmetry that the structure's symmetry forbids.", "The gradient at Ru depends on how its open d shell is filled, which spin–orbit coupling, left out here, can change. In our tests on four salts of Fe with nearly degenerate d orbitals, the splittings were mostly 1.6 to 3 times too large.", "The remaining notes are on the crystal's structure and ground state.", "r²SCAN can give a metal moments that are too large, or that the real one lacks, and can choose the wrong order.", "r²SCAN's large moments on Mn made several metals' volumes over 5% too large in our tests."], "caution": "The crystal's structure or ground state is in some doubt; see the notes after the results.", "values": {"sites": {"Ru": {"isomer_shift_mm_per_s": -0.45, "quadrupole_coupling_mm_per_s": 0.09, "Vzz_1e21_V_per_m2": 1.22, "asymmetry": 0.8, "Vzz_axis": "along c", "contact_hyperfine_field_T": null}}}, "structure": {"cell": {"a": 6.293, "c": 3.506}, "sites": [["Mn", "3f", 0.4029, 0, 0], ["Ru", "3g", 0.7416, 0, 0.5], ["P", "1a", 0, 0, 0], ["P", "2d", "1/3", "2/3", 0.5]], "relaxed_in": "r²SCAN", "starting_structure": "a calculated one from the Open Quantum Materials Database"}, "ground_state": {"method": "r²SCAN", "program": "dft", "energy_above_hull_meV_per_atom": 14, "magnetic_order": "ferromagnetic"}, "notes_on_the_results": {"notes": ["At Ru the calculation gives a contact hyperfine field of −37.5 T, counted as positive along the crystal's net spin moment.", "By Löwdin's projections, Ru's d orbitals hold 7.61 electrons, and dxy + dx²−y² − (dxz + dyz)/2 − dz² is −0.17, with z along the axis of Vzz. These counts move charge from anions to cations, so they compare only between sites with like neighbours, and to about 0.03 electron. A positive imbalance makes Vzz more positive, but uneven p orbitals, which aren't counted, often outweigh it.", "The remaining notes are on the crystal's structure and ground state.", "The crystal lies 14 meV per atom above another structure of this formula, one built by analogy with a form of MnFeP, in space group Pnma."]}, "run_times": {"this_property": ["r²SCAN single point with electric field gradients, 2 runs (9 atoms, spin-polarised): 38 s (1,800 k-points) and 64 s (3,887 k-points) on 16 vCPUs (AMD EPYC).", "r²SCAN single point (9 atoms, 896 k-points, spin-polarised): 2.2 min on 4 vCPUs (Intel Xeon).", "Together these used 36 vCPU-minutes."]}}